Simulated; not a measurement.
{"formula": "RbHgF5", "space_group": "C2/m", "property": "orbital make-up of the electronic states", "method": {"name": "r²SCAN, with Löwdin's projections of the states", "program": "our DFT code", "known_error": "In our tests on 61 crystals, our DFT code and VASP agreed within 0.05 eV on a centre and 1 point on a share nine times in ten, but another choice of orbitals often changes a share by 10 to 60% of itself, and typically moves a centre by 0.1 eV, or by 0.3 for an early metal's d and 0.7 for a metal's p."}, "notes": ["Our DFT code projects the states on free atoms' orbitals, made orthogonal by Löwdin's method, and our own script averages over energy, so counts and shares are approximate.", "A shell's centre is the mean energy of the middle 80% of its filled states, over all its element's atoms, and its marks are the means around their 10% and 90% points. Its count includes its share of the bonds, so a formally empty shell has one too.", "What a shell has below the lowest energy that is counted, as in the 2s bands of N, O and F, is left out, so its count can be short.", "Energies are from the valence-band top, and states are counted down to −12 eV, or −17 for Rb 4p and Hg 5d. A shell may have gaps between its marks, so its centre is a mean and needn't be a level. Weight in a distant band can pull a mark far out, and the centre too.", "The shares of the highest filled and the lowest empty state are means over any states that are degenerate with them. Those within 0.3 eV can differ, since a flatter band nearby can outweigh that state.", "The rest of the states lies in shells that aren't named, such as most elements' outer s, or in no orbital, as between the atoms. Most metals' empty p shells aren't projected on, so their neighbours' counts and shares take in part of that weight.", "These states are calculated without spin–orbit coupling, which would split Hg 5d and Rb 4p, and could mix or swap the make-up of the band edges.", "The remaining notes are on the crystal's structure and ground state.", "The ground state's two gaps alone don't show whether spin–orbit coupling has inverted the bands."], "caution": "The crystal's structure or ground state is in some doubt; see the notes after the results.", "values": {"filled_shells": {"Rb 4p": {"electrons_per_atom": 6.0, "centre_eV": -7.73, "lower_mark_eV": -8.0, "upper_mark_eV": -7.3}, "Hg 5d": {"electrons_per_atom": 9.1, "centre_eV": -6.9, "lower_mark_eV": -8.3, "upper_mark_eV": -3.1}, "F 2p": {"electrons_per_atom": 5.6, "centre_eV": -2.88, "lower_mark_eV": -5.8, "upper_mark_eV": -1.0}}, "shares_within_0.3_eV_of_the_valence_band_top_percent": {"F 2p": 82, "Hg 5d": 17, "the rest": 1}, "shares_within_0.3_eV_of_the_conduction_band_bottom_percent": {"F 2p": 65, "Hg 5d": 33, "the rest": 2}, "shares_of_the_highest_filled_state_percent": {"F 2p": 82, "Hg 5d": 18, "the rest": 1}, "shares_of_the_lowest_empty_state_percent": {"F 2p": 62, "Hg 5d": 33, "the rest": 4}}, "structure": {"cell": {"a": 10.853, "b": 8.692, "c": 7.658, "beta": 135.24}, "sites": [["Rb", "4i", 0.2035, 0, 0.4053], ["Hg", "4e", 0.25, 0.25, 0], ["F", "4i", 0.159, 0, 0.9986], ["F", "8j", 0.0057, 0.2895, 0.7033], ["F", "8j", 0.2119, 0.308, 0.2024]], "relaxed_in": "r²SCAN", "starting_structure": "a calculated one from the Alexandria database"}, "ground_state": {"method": "r²SCAN", "program": "our DFT code", "energy_above_hull_meV_per_atom": 1, "magnetic_order": "none"}, "notes_on_the_results": {"notes": ["The highest energy at which Rb 4p holds most of the states is −7.54 eV, with no empty range between that and the next filled states.", "The remaining notes are on the crystal's structure and ground state.", "In r²SCAN, a gap as narrow as this crystal's is often half the real one, or less."]}, "run_times": {"this_property": ["Our DFT code, r²SCAN single point with density of states (14 atoms, 7×7×7 k-mesh, 10×10×10 k-mesh for the density of states): 45 s on 16 vCPUs (Intel Xeon)."]}}